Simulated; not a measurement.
{"formula": "FeCoP", "space_group": "Pnma", "property": "Bader charges", "method": {"name": "r²SCAN, with Bader's analysis of the density", "program": "our DFT code", "known_error": "In our tests on over 100 crystals, our DFT code's and VASP's mean charges of an element differed by 0.01 e in the median, and by about 0.3 e at most, in perchlorates, where our DFT code's match a calculation with all the electrons."}, "notes": ["A Bader charge is not an oxidation state: in a salt it's usually smaller, and in an alloy it also counts how the atoms share the space.", "Our own script averages the atoms' charges, and gives any maximum of the density on a bond between two like atoms of a non-metal or metalloid to those atoms.", "Electrons between the atoms, as in an electride, count as an atom's unless the density has a maximum there.", "The remaining notes are on the crystal's structure and ground state.", "r²SCAN can give a metal moments that are too large, or that the real one lacks, and can choose the wrong order."], "values": {"mean_charges_e": {"Fe": 0.6, "Co": 0.01, "P": -0.61}, "mean_basin_volumes_Å3": {"Fe": 9.7, "Co": 9.8, "P": 12.8}}, "structure": {"cell": {"a": 5.761, "b": 3.473, "c": 6.454}, "sites": [["Fe", "4c", 0.035, 0.25, 0.1608], ["Co", "4c", 0.1389, 0.25, 0.5655], ["P", "4c", 0.2613, 0.25, 0.8775]], "relaxed_in": "r²SCAN", "starting_structure": "a calculated one from the Materials Project"}, "ground_state": {"method": "r²SCAN", "program": "our DFT code", "energy_above_hull_meV_per_atom": 0, "magnetic_order": "ferromagnetic"}, "run_times": {"this_property": ["Our DFT code, r²SCAN single point with Bader charges (12 atoms, 720 k-points, spin-polarised): 60 s on 16 vCPUs (AMD EPYC)."]}}